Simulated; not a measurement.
{"formula": "Ca3LaPt8", "space_group": "P3m1", "property": "plasma frequency and Fermi velocity", "method": {"name": "r²SCAN", "program": "The DFT code and BoltzTraP2 26.3.1", "known_error": "In our tests on 28 metals, its plasma frequencies missed the measured ones by 13% in the median and were mostly too high, most of all in the magnets Fe and FeSn, at 1.7 and 2.6 times the measured."}, "notes": ["BoltzTraP2 interpolated the bands from 303 irreducible k-points. The sums over the Fermi surface are at 300 K, without spin–orbit coupling. The plasma frequency is Drude's, unscreened. All electrons are taken to have one mean free path λ, which isn't calculated. Correlations that make electrons heavier are left out."], "caution": "The crystal's structure or ground state is in some doubt; see the notes after the results.", "structure": {"cell": {"a": 5.437, "c": 8.971}, "sites": [["Ca", "1a", 0, 0, 0], ["Ca", "1a", 0, 0, 0.3624], ["Ca", "1b", "1/3", "2/3", 0.48], ["La", "1b", "1/3", "2/3", 0.8544], ["Pt", "1c", "2/3", "1/3", 0.4242], ["Pt", "1c", "2/3", "1/3", 0.9256], ["Pt", "3d", 0.4982, 0.5018, 0.1757], ["Pt", "3d", 0.8354, 0.1646, 0.6731]], "relaxed_in": "r²SCAN", "starting_structure": "a calculated one from the Alexandria database"}, "values": {"plasma_frequency_eV": 2.84, "rms_fermi_velocity_1e5_m_per_s": 3.19, "resistivity_times_mean_free_path_1e-16_ohm_m2": 21.8, "lowest_plasma_frequency_eV": 2.06, "highest_plasma_frequency_eV": 3.16, "resistivity_times_mean_free_path_along_best_axis_1e-16_ohm_m2": 18.3, "resistivity_times_mean_free_path_along_worst_axis_1e-16_ohm_m2": 35.4}, "ground_state": {"method": "r²SCAN", "program": "dft", "energy_above_hull_meV_per_atom": 66, "magnetic_order": "none"}, "notes_on_the_results": {"notes": ["The plasma frequency is 3.16 eV in the ab plane and 2.06 along c, with a root mean square of 2.84. On their own k-mesh, these sums have 0.58 states per eV and atom at the Fermi level.", "The resistivity times λ is 18.3 × 10⁻¹⁶ Ω m² in the ab plane and 35.4 along c, with a harmonic mean of 21.8.", "The remaining notes are on the crystal's structure and ground state.", "Another structure of this formula, one built by analogy with a form of Ca₃LaPd₈, in space group R3m, lies 63 meV per atom below the crystal."]}, "run_times": {"this_property": ["r²SCAN single point with band energies, 5 runs (12 atoms, 243 k-points): from 16 s (bands at 54 k-points) to 69 s (bands at 320 k-points) on 16 vCPUs (Intel Xeon), summing to 4.0 min.", "BoltzTraP2, band interpolation and Boltzmann transport, 3 runs (12 atoms, 9 bands): from 3 s (54 irreducible k-points) to 5 s (303 irreducible k-points) on 4 vCPUs (AMD EPYC), summing to 12 s.", "Together these used 65 vCPU-minutes."]}}